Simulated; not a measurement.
{"formula": "InSbS", "space_group": "Cm", "property": "Mössbauer parameters", "of": {"nucleus": "121Sb"}, "method": {"name": "r²SCAN+rVV10", "program": "dft", "known_error": "In our tests its isomer shifts missed 16 measured ones by 0.5 mm/s on average, and its quadrupole couplings missed 83 measured ones of various elements, three of them Sb's, by 10% in the median."}, "notes": ["The parameters are for atoms at rest. Velocities are for the γ ray of 37.13 keV. The coupling is eQVzz, for the ground level's tabulated quadrupole moment Q of −543 mb (Stone, IAEA, INDC(NDS)-0833, 2021). A site's number counts its element's sites in the structure's order.", "The isomer shift is against InSb, from the density at the nucleus by a straight line that is fitted to the measured shifts of 16 sites. In our tests that line put InSb itself at +0.47 mm/s, and not at zero. How well it ranks similar crystals hasn't been tested.", "Spin–orbit coupling is left out, which can move the gradients at and beside In and Sb. In our tests it moved some heavy elements' by next to nothing, and Bi's in Bi₂Se₃ by over half.", "The remaining notes are on the crystal's structure and ground state.", "Without spin–orbit coupling, a narrow gap in r²SCAN+rVV10 of a compound of Sb, Te, Hg or Tl can be too wide as well as too narrow."], "caution": "The crystal's structure or ground state is in some doubt; see the notes after the results.", "values": {"sites": {"Sb1": {"isomer_shift_mm_per_s": -0.14, "quadrupole_coupling_mm_per_s": 5.58, "Vzz_1e21_V_per_m2": -12.7, "asymmetry": 0.22, "Vzz_axis": "at 86° to its shortest bond (to Sb)"}, "Sb2": {"isomer_shift_mm_per_s": -3.4, "quadrupole_coupling_mm_per_s": 8.38, "Vzz_1e21_V_per_m2": -19.1, "asymmetry": 0.24, "Vzz_axis": "along c"}}, "mean_isomer_shift_mm_per_s": -1.77}, "structure": {"cell": {"a": 12.817, "b": 4.022, "c": 7.246, "beta": 116.95}, "sites": [["In", "2a", 0, 0, 0], ["In", "2a", 0.2284, 0, 0.6379], ["Sb", "2a", 0.2304, 0, 0.0294], ["Sb", "2a", 0.8893, 0, 0.2636], ["S", "2a", 0.4455, 0, 0.7499], ["S", "2a", 0.6428, 0, 0.4222]], "relaxed_in": "r²SCAN+rVV10", "starting_structure": "a calculated one from the Alexandria database"}, "ground_state": {"method": "r²SCAN+rVV10", "program": "dft", "energy_above_hull_meV_per_atom": 70, "magnetic_order": "none"}, "notes_on_the_results": {"notes": ["By Löwdin's projections, Sb1's valence shell holds 1.55 s and 3.32 p electrons, of which the p orbital along the axis of Vzz holds 1.21 electrons, and the two across it 1.06 each on average; Sb2's valence shell holds 1.77 s and 3.03 p electrons, of which the p orbital along the axis of Vzz holds 1.19 electrons, and the two across it 0.92 each on average. These counts move charge from anions to cations, so they compare only between sites with like neighbours, and to about 0.03 electron. In our tests such counts followed large changes of a gradient, but not always those of about 10%. In a few test crystals an s electron was worth about −19 mm/s of shift, and a p electron +1.", "The remaining notes are on the crystal's structure and ground state.", "The crystal lies 70 meV per atom above another structure of this formula, one from our own calculations in space group Pnma."]}, "run_times": {"this_property": ["r²SCAN+rVV10 single point with electric field gradients (6 atoms, 240 k-points): 21 s on 4 vCPUs (AMD EPYC).", "r²SCAN+rVV10 single point (6 atoms, 240 k-points): 28 s on 4 vCPUs (AMD EPYC).", "Together these used 3.3 vCPU-minutes."]}}